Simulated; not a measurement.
{"formula": "Co2MnGe", "space_group": "Fm-3m", "property": "magnetocrystalline anisotropy and orbital moments", "method": {"name": "r²SCAN with spin–orbit coupling, by second variation with a local stand-in for r²SCAN's exchange–correlation kernel in the spins' response", "program": "dft", "known_error": "We haven't tested its orbital moments against measurements."}, "notes": ["Orbital moments are means over a site's atoms, within atomic spheres, in second variation, and positive where parallel to the atom's spin.", "The finest k-mesh has 729 points, with 39 empty bands and a smearing of 0.1 eV.", "The remaining notes are on the crystal's structure and ground state.", "r²SCAN can give a metal moments that are too large, or that the real one lacks, and can choose the wrong order."], "values": {"anisotropy_constant_MJ_per_m3": null, "spin_magnetisation_T": 1.27, "orbital_moments_μB": {"spins along a": {"Co": 0.021, "Mn": 0.012}}}, "measured": ["Measured: saturation magnetisation 1.307 T (bulk)."], "structure": {"cell": {"a": 5.685}, "sites": [["Co", "8c", 0.25, 0.25, 0.25], ["Mn", "4a", 0, 0, 0], ["Ge", "4b", 0.5, 0.5, 0.5]], "relaxed_in": "r²SCAN", "starting_structure": "a calculated one from the Materials Project"}, "ground_state": {"method": "r²SCAN", "program": "dft", "energy_above_hull_meV_per_atom": 0, "magnetic_order": "ferromagnetic"}, "notes_on_the_results": {"notes": ["Spin–orbit coupling is added to the collinear state by second variation. In r²SCAN the spin moments within atomic spheres are Co 1.04, Mn 3.17, Ge −0.05 μB.", "The crystal and its order are cubic, so to second order in the coupling no direction is favoured. The fourth-order constant that is left isn't calculated. In a metal it is usually some hundredths of a MJ/m³, but can be much more where an atom has a large orbital moment."]}, "run_times": {"this_property": ["r²SCAN single point with force-theorem magnetic anisotropy (4 atoms, 9×9×9 k-mesh, spin-polarised): 27 s on 4 vCPUs (Intel Xeon)."]}}